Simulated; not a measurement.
{"formula": "VGe2", "space_group": "Fddd", "property": "a calculation that gave no result", "of": {"calculation": "magnetocrystalline anisotropy", "settings": {"functional": "r2SCAN", "self-consistent": false}}, "method": {"name": "magnetocrystalline anisotropy, for the crystal as relaxed in r²SCAN", "program": "dft"}, "caution": "The crystal's structure or ground state is in some doubt; see the notes after the results.", "structure": {"origin_choice": 2, "cell": {"a": 5.055, "b": 8.804, "c": 16.947}, "sites": [["V", "16g", 0.125, 0.125, 0.2525], ["Ge", "16f", 0.125, 0.2934, 0.125], ["Ge", "16g", 0.125, 0.125, 0.5422]], "relaxed_in": "r²SCAN", "starting_structure": "a calculated one from the Alexandria database"}, "ground_state": {"method": "r²SCAN", "program": "dft", "energy_above_hull_meV_per_atom": 132, "magnetic_order": "ferromagnetic", "kind_of_order_is_decided_in_this_method": false}, "notes_on_the_results": {"notes": ["The anisotropy is not settled, since the spins' response to spin–orbit coupling could not be solved.", "The remaining notes are on the crystal's structure and ground state.", "Another structure of this formula, one from the Materials Project in space group P6_222, lies 37 meV per atom below the crystal.", "The magnetic order is undecided, since the lowest states are too close to rank with confidence. DFT often gives a metal weak moments that the real one lacks, so this one's may not be real."]}, "run_times": {"this_calculation": ["r²SCAN single point with force-theorem magnetic anisotropy, stopped by an error (12 atoms, 324 k-points, spin-polarised): 1.8 min on 16 vCPUs (Intel Xeon)."]}}